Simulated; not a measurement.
{"formula": "Mg8NiIr2", "space_group": "C2/m", "property": "Mössbauer parameters", "of": {"nucleus": "193Ir"}, "method": {"name": "r²SCAN", "program": "dft", "known_error": "These runs use's own PAW data, which differ from the ground state's."}, "notes": ["Spin–orbit coupling is left out, which can move the gradients at and beside Ir. In our tests it moved some heavy elements' by next to nothing, and Bi's in Bi₂Se₃ by over half.", "Where the asymmetry is near 1, the signs and Vzz's axis say little."], "structure": {"cell": {"a": 14.684, "b": 4.512, "c": 6.334, "beta": 114.04}, "sites": [["Mg", "4i", 0.1317, 0, 0.4194], ["Mg", "4i", 0.1569, 0, 0.902], ["Mg", "4i", 0.3229, 0, 0.7875], ["Mg", "4i", 0.4882, 0, 0.2633], ["Ni", "2a", 0, 0, 0], ["Ir", "4i", 0.3156, 0, 0.3309]], "relaxed_in": "r²SCAN", "starting_structure": "a calculated one from the Alexandria database"}, "values": {"sites": {"Ir": {"isomer_shift_mm_per_s": 0.93, "quadrupole_splitting_mm_per_s": 0.86, "Vzz_1e21_V_per_m2": 4.99, "asymmetry": 0.87, "Vzz_axis": "at 67° to its shortest bond (to Mg)"}}}, "ground_state": {"method": "r²SCAN", "program": "dft", "energy_above_hull_meV_per_atom": 72, "magnetic_order": "none"}, "notes_on_the_results": {"notes": ["The parameters are for atoms at rest. Velocities are for the γ ray of 73 keV. The splitting has the sign of eQVzz, for the ground level's tabulated quadrupole moment Q of +751 mb (Stone, IAEA, INDC(NDS)-0833, 2021).", "By Löwdin's projections in the DFT code, Ir's d orbitals hold 8.84 electrons, and dxy + dx²−y² − (dxz + dyz)/2 − dz² is +0.02, with z along the axis of Vzz. These counts move charge from anions to cations, so they compare only between sites with like neighbours, and to about 0.03 electron. A positive imbalance makes Vzz more positive, but uneven p orbitals, which aren't counted, often outweigh it.", "The isomer shift is against Ir metal, from the density at the nucleus by a straight line that is fitted to the measured shifts of 7 sites. So few sites make the known error itself unsure, and five of them are complex ions, which we calculated in salts of our own choice."]}, "run_times": {"this_property": ["r²SCAN single point with electric field gradients (11 atoms, 1,024 k-points): 2.4 min on 4 vCPUs (Intel Xeon).", "r²SCAN single point with electric field gradients on a coarser k-mesh as a check (11 atoms, 480 k-points): 34 s on 4 vCPUs (Intel Xeon).", "r²SCAN single point (11 atoms, 480 k-points): 18 s on 16 vCPUs (AMD EPYC).", "Together these used 17 vCPU-minutes."]}}